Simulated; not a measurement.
{"formula": "LiNiCl4", "space_group": "P-1", "property": "band gap", "method": {"name": "HSE06, without phonons or spin–orbit coupling", "program": "dft", "known_error": "In our tests on 44 magnetic insulators of 3d metals, HSE06 missed the measured gap, mostly an edge of absorption, by 0.7 eV on average, and was usually too wide."}, "notes": ["Whether the gap is direct is judged in the zone of the magnetic cell, which is twice as large as the crystal's primitive cell and folds its bands.", "HSE06 can hold up moments and open a false gap in a compound that is really a metal, as many with one d electron or a mixed valence are.", "The remaining notes are on the crystal's structure and ground state.", "r²SCAN+U+rVV10 can choose the wrong magnetic order, or give one to a crystal that really has none."], "structure": {"cell": {"a": 3.497, "b": 6.041, "c": 5.877, "alpha": 102.83, "beta": 102.25, "gamma": 90.99}, "sites": [["Li", "1a", 0, 0, 0], ["Ni", "1e", 0.5, 0.5, 0], ["Cl", "2i", 0.1288, 0.3939, 0.2358], ["Cl", "2i", 0.4086, 0.1488, 0.766]], "relaxed_in": "r²SCAN+U+rVV10 (U = 2.4 eV on Ni)", "starting_structure": "a calculated one from the Alexandria database"}, "values": {"band_gap_eV": 1.47, "gap_type": "indirect", "least_direct_gap_eV": 1.58, "sizes_of_the_largest_moments_within_atomic_spheres_μB": {"Ni": 1.1}}, "ground_state": {"method": "r²SCAN+U+rVV10", "program": "dft", "energy_above_hull_meV_per_atom": 102, "band_gap_eV": 0.49, "magnetic_order": "antiferromagnetic"}, "run_times": {"this_property": ["HSE06 single point with band energies (12 atoms, 36 k-points, bands at 9 k-points, spin-polarised): 32 s on 16 vCPUs (AMD EPYC)."]}}